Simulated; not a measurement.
{"formula": "HfTi5Zn4", "space_group": "P4/mmm", "property": "relaxed structure and formation energy", "method": {"name": "r²SCAN", "program": "dft", "known_error": "On alloys and other crystals with few anions or none in our tests, it missed measured formation enthalpies by 0.05 eV per atom and volumes by 1.5% on average. Its competing phases and elements may have used any of our builds. Put on one zero, their energies agreed within 0.13 meV per atom in nine of ten, but about one magnetic run in fifty ended in another state."}, "notes": ["A learned potential took the relaxation's first steps, and DFT finished it. No distortion of lower symmetry was looked for, except any that an order of spins or orbitals brings, so the crystal may be unstable against one.", "The values with spin–orbit coupling rest on a further run, with no atom moved. All the others leave it out.", "The hull is built from a list of measured and predicted phases of these elements, in the same method. Most of those were relaxed by a learned potential and then loosely by DFT, which in a few left the potential's cell as it was.", "In our tests the cohesive energies of 22 transition metals missed by 0.4 eV per atom on average, and a compound carries its elements' errors in proportion.", "The states at the Fermi level are averaged over about 0.1 eV.", "A label such as Ti1 counts that element's sites, in the structure's order.", "The formation energy is relative to hcp Hf, ω-Ti (lower in r²SCAN than its usual form) and hcp Zn.", "Our list of phases has no other structure of this formula, so none was compared."], "values": {"formation_energy_eV_per_atom": -0.17, "energy_above_hull_meV_per_atom": 47, "cohesive_energy_eV_per_atom": 3.74, "band_gap_eV": 0.0, "states_at_fermi_level_per_eV_per_atom": 0.57, "unenhanced_sommerfeld_coefficient_mJ_per_K2_per_mol_of_atoms": 1.34, "density_g_per_cm3": 6.97, "volume_Å3_per_atom": 16.18, "magnetic_order": "none", "formation_energy_with_spin_orbit_eV_per_atom": -0.172, "band_gap_with_spin_orbit_eV": 0.0, "states_at_fermi_level_with_spin_orbit_per_eV_per_atom": 0.59, "dimensions_of_bonding": 3, "is_polar": false, "nearest_neighbours_Å": {"Ti–Zn": 2.7, "Hf–Ti": 2.99}, "neighbours": {"Hf": "8 Ti at 2.99 Å and 4 Hf at 3.10 Å [cuboctahedron]", "Ti1": "8 Zn at 2.70 Å and 6 Ti (4 at 3.10 and 2 at 3.15 Å)", "Ti2": "4 Zn at 2.73 Å, 4 Hf at 2.99 Å and 5 Ti (4 at 3.10 and 1 at 3.22 Å)", "Ti3": "8 Zn at 2.71 Å and 6 Ti (4 at 3.10, 1 at 3.15 and 1 at 3.22 Å)", "Zn1": "8 Ti (4 at 2.71 and 4 at 2.73 Å) and 5 Zn (4 at 3.10 and 1 at 3.18 Å)", "Zn2": "8 Ti (4 at 2.70 and 4 at 2.71 Å) and 6 Zn (4 at 3.10, 1 at 3.14 and 1 at 3.18 Å)"}, "shortest_distances_of_other_pairs_Å": {"Hf–Zn": 3.65}, "lowest_mixture_of_other_formulas": [{"formula": "Ti2Zn", "space_group": "I4/mmm", "share_of_atoms": 0.45, "formation_energy_eV_per_atom": -0.18, "structure_is_from": "the Materials Project"}, {"formula": "TiZn", "space_group": "P4/mmm", "share_of_atoms": 0.4, "formation_energy_eV_per_atom": -0.263, "structure_is_by_analogy": true}, {"formula": "Hf2Zn", "space_group": "I4/mmm", "share_of_atoms": 0.15, "formation_energy_eV_per_atom": -0.202, "structure_is_from": "the Materials Project"}], "energy_above_that_mixture_meV_per_atom": 47}, "structure": {"cell": {"a": 3.104, "c": 16.79}, "sites": [["Hf", "1a", 0, 0, 0], ["Ti", "1d", 0.5, 0.5, 0.5], ["Ti", "2h", 0.5, 0.5, 0.1207], ["Ti", "2h", 0.5, 0.5, 0.3122], ["Zn", "2g", 0, 0, 0.2173], ["Zn", "2g", 0, 0, 0.4064]], "relaxed_in": "r²SCAN", "before_relaxation": {"source": "a calculated one from the Alexandria database", "space_group": "P4/mmm", "cell": {"a": 3.121, "c": 16.898}, "sites": [["Hf", "1a", 0, 0, 0], ["Ti", "1d", 0.5, 0.5, 0.5], ["Ti", "2h", 0.5, 0.5, 0.1194], ["Ti", "2h", 0.5, 0.5, 0.3114], ["Zn", "2g", 0, 0, 0.2162], ["Zn", "2g", 0, 0, 0.406]]}}, "notes_on_the_results": {"notes": ["No lower state came from starting with parallel or opposed spins."]}, "run_times": {"relaxation_and_ground_state": ["The learned potential PET-MAD, first guess at the structure, which DFT may not use (10 atoms): 11 s on 4 vCPUs (AMD EPYC).", "r²SCAN single point, 9 runs (10 atoms): from 10 s (256 k-points, light settings) to 37 s (256 k-points, spin-polarised, light settings) on 4 vCPUs (AMD EPYC), summing to 3.9 min.", "r²SCAN single point, 2 runs (20 atoms, 128 k-points, spin-polarised, light settings): 18 to 19 s each on 16 vCPUs (AMD EPYC).", "r²SCAN relaxation (10 atoms, 288 k-points, 5 steps): 10 s on 16 vCPUs (AMD EPYC).", "r²SCAN single point with band energies (10 atoms, 324 k-points, bands at 162 k-points): 9 s on 16 vCPUs (AMD EPYC).", "r²SCAN single point with density of states (10 atoms, 162 k-points, 1,296-point k-mesh for the density of states): 30 s on 4 vCPUs (AMD EPYC).", "r²SCAN+SOC single point with density of states (10 atoms, 162 k-points, 1,296-point k-mesh for the density of states): 30 s on 16 vCPUs (AMD EPYC).", "Together these used 41 vCPU-minutes."]}}